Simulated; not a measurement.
{"formula": "Cs2MnRhS4", "space_group": "C2/c", "property": "magnetic ground state among collinear orders", "method": {"name": "r²SCAN+rVV10", "program": "dft", "known_error": "On insulators without a U in our tests, it told rightly whether a magnet has a net moment or is an antiferromagnet in 124 of 135, missed measured ordered moments by 0.4 μB on average, and gave an order to 9 of 22 that really have none. Its competing phases and elements may have used any of our builds. Put on one zero, their energies agreed within 0.13 meV per atom in nine of ten, but about one magnetic run in fifty ended in another state."}, "notes": ["The moments are spins alone, and a site's is that within a sphere whose radius is about 0.4 of its atom's shortest bond.", "A label such as S2 counts that element's sites, in the structure's order."], "caution": "Some of these results are doubtful; see the notes after them.", "structure": {"cell": {"a": 14.286, "b": 5.388, "c": 13.034, "beta": 117.7}, "sites": [["Cs", "8f", 0.1783, 0.2345, 0.0967], ["Mn", "4e", 0, 0.4831, 0.25], ["Rh", "4e", 0, 0.9852, 0.25], ["S", "8f", 0.0603, 0.2738, 0.6577], ["S", "8f", 0.1326, 0.246, 0.3694]], "relaxed_in": "r²SCAN+rVV10", "starting_structure": "a calculated one from the Alexandria database"}, "values": {"magnetic_order": "antiferromagnetic", "kind_of_order_is_decided_in_this_method": true, "net_moment_μB_per_formula_unit": 0.0, "site_moments_μB": {"Mn": [2.68, -2.68], "Rh": [0.46, -0.46], "S2": [0.1, -0.1]}, "list_of_orders": [{"order": "spins opposed in all of the Mn–Mn pairs at 5.40 Å and 1/4 at 6.99 Å", "energy_meV_per_magnetic_atom": -20}, {"order": "the ground state's order (spins opposed in all of the Mn–Mn pairs at 5.40 Å and 3/4 at 6.99 Å)", "energy_meV_per_magnetic_atom": -18.2}, {"order": "spins opposed in none of the Mn–Mn pairs at 5.40 Å and all at 6.99 Å (0.6 μB on Rh)", "energy_meV_per_magnetic_atom": -5.6}, {"order": "spins opposed in none of the Mn–Mn pairs at 5.40 Å and half at 6.99 Å (0.6 μB on Rh)", "energy_meV_per_magnetic_atom": -1.7}, {"order": "parallel spins on Mn with Rh opposed (0.6 μB on Rh)", "energy_meV_per_magnetic_atom": 0}]}, "ground_state": {"method": "r²SCAN+rVV10", "program": "dft", "energy_above_hull_meV_per_atom": 126}, "notes_on_the_results": {"notes": ["By their coarse meshes of k-points, the list's energies can be several meV off.", "The crystal's relaxation began in space group Fddd with 16 atoms in the primitive cell, and didn't keep that symmetry.", "Spins are opposed in all of the Mn–Mn pairs at 5.39 Å and in half at 6.52 Å. The spins form (−1 1 1) layers 2.3 to 2.6 Å apart, two up and two down.", "This is the lowest state found from 12 collinear starts. The list's distances and energies, per Mn, are from rougher runs with fewer k-points, on the structure relaxed from parallel spins. With the two compared states relaxed and with the full k-points, this state lies 66 meV per Mn below the state whose large Mn spins are parallel. The order that is lowest in the list ends 2.7 meV per Mn above this one. The list leaves out the state without moments, which lies at +940.", "This order ends lower than in the list, after a relaxation that strains the crystal by up to 5.6% and shifts atoms by up to 0.71 Å.", "Calculated moments can open a gap as narrow as this crystal's in one that is really a metal, as r²SCAN's do in TaSe₂, though a real gap may also be wider."]}}